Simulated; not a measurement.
{"formula": "LiMg2NpO6", "space_group": "R3", "property": "effective masses", "method": {"name": "r²SCAN without spin–orbit coupling or phonons, as the bare bands' conductivity masses, averaged over each edge's carriers at 300 K", "program": "The DFT code and BoltzTraP2 26.3.1"}, "notes": ["A carrier's mass is the harmonic mean over directions.", "The distance to the next band is the least at one k-point, among the states within 0.1 eV of the edge.", "Values are capped at 50 mₑ. A heavier mass is only rough, and the interpolation's noise can make it far too light.", "In reality an actinide's 5f bands are much changed by spin–orbit coupling and by correlation, which are left out, so the figures for any edge that is made of them are only a rough guide.", "Coordinates of k are in the reciprocal axes of the conventional cell.", "The remaining notes are on the crystal's structure and ground state.", "Where empty 5f levels set the gap, that in r²SCAN can be far narrower than a hybrid functional's, and we haven't tested it against measurement.", "With spin–orbit coupling a gap in r²SCAN is usually too narrow, so it needn't be nearer the real one than the gap without."], "caution": "Some of these results are doubtful; see the notes after them.", "structure": {"cell": {"a": 5.273, "c": 14.257}, "sites": [["Li", "3a", 0, 0, 0], ["Mg", "3a", 0, 0, 0.2096], ["Mg", "3a", 0, 0, 0.7232], ["Np", "3a", 0, 0, 0.519], ["O", "9b", 0.0112, 0.3546, 0.7832], ["O", "9b", 0.0453, 0.6781, 0.2753]], "relaxed_in": "r²SCAN", "starting_structure": "a calculated one from the Alexandria database"}, "values": {"electron_mass_mₑ": "over 50", "electron_masses_by_direction_mₑ": {"in the ab plane": "over 50", "along c": "over 50"}, "electron_density_of_states_mass_mₑ": "over 50", "conduction_bottom_at": "Γ", "distance_to_the_next_conduction_band_eV": 0.84, "hole_mass_mₑ": 2.7, "hole_masses_by_direction_mₑ": {"in the ab plane": 2.8, "along c": 2.4}, "hole_density_of_states_mass_mₑ": 10, "effective_density_of_valence_states_at_300_K_per_cm3": 8.4e+20, "valence_top_at": "zone-boundary point k = (0.5, 0, 0.5)", "distance_to_the_next_valence_band_eV": 0.15}, "ground_state": {"method": "r²SCAN", "program": "dft", "energy_above_hull_meV_per_atom": 90, "magnetic_order": "none"}, "notes_on_the_results": {"notes": ["The conduction band comes within 0.02 eV of its bottom at the zone-boundary point k = (0.5, 0, 0.5) too.", "Electrons, whose edge lies at Γ: 420 mₑ in the ab plane and 6400 along c, with a harmonic mean of 610. Their band comes within 0.02 eV of that edge at the zone-boundary point k = (0.5, 0, 0.5), where the gap counts as direct. Their density-of-states mass, with all bands and valleys, is 66 mₑ. At the edge's own wavevector, the next band lies 0.86 eV higher. Among the states within 0.1 eV of the edge, that vertical distance falls to about 0.84 eV.", "With spin–orbit coupling the conduction bottom is at a point near k = (0.08, 0.12, 0.96), so the electrons' masses may differ from these.", "The gap of these bands, 1.32 eV, is well under HSE06's with spin–orbit coupling, 2.74, so their edges may be other states than the real ones, or have other shapes."], "on_the_method": {"known_error": "We have no test on bands as narrow as its electrons', whose masses depend strongly on the functional, and whose real carriers often hop as small polarons."}}, "run_times": {"this_property": ["r²SCAN single point with band energies, 2 runs (10 atoms, 98 k-points): 12 s (bands at 2 k-points) and 24 s (bands at 78 k-points) on 4 vCPUs (Intel Xeon).", "r²SCAN single point with band energies, 4 runs (10 atoms, 98 k-points): from 10 s to 19 s (both of those: bands at 320 k-points) on 16 vCPUs (Intel Xeon), summing to 65 s.", "BoltzTraP2, band interpolation and Boltzmann transport (10 atoms, 4 bands, 605 irreducible k-points): 7 s on 4 vCPUs (AMD EPYC).", "Together these used 20 vCPU-minutes."]}}